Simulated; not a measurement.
{"formula": "In(SeO3)(OH)", "space_group": "P-1", "property": "point defect", "of": {"defect": "H vacancy", "site": ["H", "2i", 0.1564, 0.2393, 0.3918]}, "method": {"name": "HSE06 supercell at one k-point, with the atoms held where r²SCAN left them after a search in PBEsol, and corrected for its size", "program": "VASP 6.6.1, with our DFT code for the band gap and the permittivities, and pydefect 0.10.1 for the correction"}, "notes": ["Only the nearest neighbours are listed, so longer bonds may be left out.", "The remaining notes are on the crystal's structure and ground state.", "The gap in r²SCAN is typically 20 to 30% too narrow, by our tests."], "caution": "Some of these results are doubtful; see the notes after them.", "values": {"host_band_gap_eV": 5.17, "stable_charges": [2, 1, 0, -1], "transition_levels": [{"charges": "+2/+1", "above_valence_band_eV": 0.38, "below_conduction_band_eV": 4.79}, {"charges": "+1/0", "above_valence_band_eV": 1.26, "below_conduction_band_eV": 3.91}, {"charges": "0/-1", "above_valence_band_eV": 2.07, "below_conduction_band_eV": 3.09}]}, "structure": {"cell": {"a": 5.686, "b": 8.051, "c": 8.171, "alpha": 87.96, "beta": 79.69, "gamma": 83.1}, "sites": [["In", "2i", 0.1075, 0.0211, 0.1857], ["In", "2i", 0.308, 0.6853, 0.4862], ["H", "2i", 0.1564, 0.2393, 0.3918], ["H", "2i", 0.4873, 0.0792, 0.6972], ["Se", "2i", 0.102, 0.3596, 0.765], ["Se", "2i", 0.4285, 0.7297, 0.8817], ["O", "2i", 0.0082, 0.2146, 0.3598], ["O", "2i", 0.1432, 0.1565, 0.7074], ["O", "2i", 0.151, 0.5647, 0.3056], ["O", "2i", 0.1677, 0.8656, 0.959], ["O", "2i", 0.3269, 0.4367, 0.615], ["O", "2i", 0.3549, 0.8826, 0.3148], ["O", "2i", 0.36, 0.1806, 0.0469], ["O", "2i", 0.4737, 0.7852, 0.678]], "relaxed_in": "r²SCAN", "starting_structure": "a calculated one from the Materials Project"}, "ground_state": {"method": "r²SCAN", "program": "our DFT code", "energy_above_hull_meV_per_atom": 0, "magnetic_order": "none"}, "notes_on_the_results": {"notes": ["Charges from +3 to −1 were calculated, in a supercell of 84 atoms whose images lie 10.4 Å apart. There, at one mean-value k-point, away from Γ, VASP relaxed 13 defect structures with PBEsol, and then, with r²SCAN, the best at each charge that the defect held. A relaxation stops, often at its first step in the second functional, once it is predicted to gain under 4 meV more in the first or 8 meV in the second, and that gain is counted. One that runs out of steps may have up to 50 meV left. The size correction (after Kumagai and Oba) uses a static permittivity of 6.8 to 9.3 by axis. Of two sites it is on the one that is lowest at a charge of −1, by 0.25 eV in PBEsol. Its other charges were started only there, and on another site its levels may differ.", "VASP then ran HSE06 on four of the defect's structures and on the perfect cell, with the atoms held. Those are the states that were stable in r²SCAN or might become so, and the hybrid hasn't tested any other charge. The valence-band top is the perfect cell's highest level, moved by r²SCAN's step from its k-point to the true top, and the gap of 5.2 eV is HSE06's by our DFT code.", "As the Fermi level rises through the gap, the defect's charge goes from +2 to +1, then 0, then −1. (+2/+1) lies 0.38 eV above the valence-band top and 4.79 eV below the conduction-band bottom. (+1/0) lies 1.26 eV above the valence-band top and 3.91 eV below the conduction-band bottom. (0/−1) lies 2.07 eV above the valence-band top and 3.09 eV below the conduction-band bottom.", "Counting from the valence-band top, the study from r²SCAN's energies, in the same gap, has (+2/+1) at 0.42 eV; (+1/0) at 1.12 eV; (0/−1) at 2.00 eV.", "At a charge of −1, its nearest O (at first 0.97 Å away) moves about 0.4 Å outwards. At a charge of 0, with one unpaired electron and 82% of the atoms' spin on one O, its nearest O (at first 0.97 Å away) moves about 0.35 Å outwards. At a charge of +1, one O atom nearby moves 1.2 Å towards the site, and then has 1 O at 1.44 Å, while one other O atom moves 0.6 Å. At a charge of +2, with one unpaired electron and 93% of the atoms' spin on two O, one O atom nearby moves 1.3 Å towards the site, and then has 1 O at 1.29 Å, while one other O atom moves 0.7 Å.", "At a charge of +2, HSE06 leaves a force of 0.8 eV/Å, net of any in the perfect cell, on an atom, so that state might gain up to some tenths of an eV by relaxing.", "In the study in r²SCAN, the last hole at a charge of +2 is bound hardly more deeply, if at all, than one that traps itself in the perfect crystal, which gains 0.75 eV with its self-interaction avoided. So it may belong or pass to the host, and that charge may not be stable. HSE06 often makes so wide a gap too narrow, by a few tenths of an eV or, in the widest, by over 2 eV, so levels may lie further from one edge or both than is given, and one just inside the true gap may be missed.", "The remaining notes are on the crystal's structure and ground state.", "Learned potentials relaxed some other structures of this formula and put them higher, and DFT didn't calculate them, so one may still be lower."], "on_the_method": {"known_error": "This sort of defect wasn't checked systematically, but donors' levels deeper than 0.1 eV were 0.3 eV from measured ones on average, and anion vacancies' 0.5 eV."}}, "run_times": {"this_property": ["Our DFT code, r²SCAN single point (28 atoms, 32 k-points): 9 s on 16 vCPUs (AMD EPYC).", "Our DFT code, HSE06 single point (28 atoms, 18 k-points): 1.7 min on 16 vCPUs (AMD EPYC).", "Our DFT code, r²SCAN single point with band energies (28 atoms, 60 k-points, bands at 4 k-points): 10 s on 16 vCPUs (AMD EPYC).", "Our DFT code, r²SCAN DFPT Γ-point phonons, permittivity and Born charges with their ground state (28 atoms, 32 k-points, further k-points of its own for the field's response): 90 s on 16 vCPUs (AMD EPYC).", "pydefect, finite-size charge corrections, 17 runs: 2 to 3 s each on 4 vCPUs, summing to 45 s.", "Its runs, timed or not, include those on the perfect crystal, and the semilocal search for the defect's structures."]}}